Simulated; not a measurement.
{"formula": "AlN", "space_group": "P6_3mc", "property": "point defect", "of": {"defect": "interstitial Al"}, "method": {"name": "HSE06 supercell at one k-point, with the atoms held where r²SCAN left them after a search in PBEsol, and corrected for its size", "program": "VASP 6.6.1, with our DFT code for the band gap and the permittivities, and pydefect 0.10.1 for the correction", "known_error": "This sort of defect wasn't checked systematically, but donors' levels deeper than 0.1 eV were 0.3 eV from measured ones on average, and anion vacancies' 0.5 eV."}, "notes": ["Charges from +3 to +1 were calculated, in a supercell of 96 atoms whose images lie 10.0 Å apart. There, at one mean-value k-point, away from Γ, VASP relaxed eleven defect structures with PBEsol, and then, with r²SCAN, the best at each charge that the defect held. A relaxation stops, often at its first step in the second functional, once it is predicted to gain under 4 meV more in the first or 8 meV in the second, and that gain is counted. One that runs out of steps may have up to 50 meV left. The size correction (after Kumagai and Oba) uses a static permittivity of 7.9 to 8.5 by axis.", "Only its likeliest places were calculated, so a lower one may have been missed. Only the nearest neighbours are listed, so longer bonds may be left out.", "The remaining notes are on the crystal's structure and ground state.", "A crystal with this formula and space group has been made, but this one began from another, predicted structure, and needn't have the same arrangement of atoms.", "The gap in r²SCAN is typically 20 to 30% too narrow, by our tests."], "caution": "Some of these results are doubtful; see the notes after them.", "values": {"host_band_gap_eV": 5.31, "stable_charges": null, "transition_levels": [{"charges": "+3/+1", "above_valence_band_eV": null, "below_conduction_band_eV": null}, {"charges": "+1/0", "above_valence_band_eV": null, "below_conduction_band_eV": null}]}, "structure": {"cell": {"a": 3.097, "c": 10.034}, "sites": [["Al", "2a", 0, 0, 0], ["Al", "2b", "1/3", "2/3", 0.2489], ["N", "2a", 0, 0, 0.3105], ["N", "2b", "1/3", "2/3", 0.0605]], "relaxed_in": "r²SCAN", "starting_structure": "a calculated one from the Open Quantum Materials Database"}, "ground_state": {"method": "r²SCAN", "program": "our DFT code", "energy_above_hull_meV_per_atom": 13, "magnetic_order": "none"}, "notes_on_the_results": {"notes": ["VASP then ran HSE06 on two of the defect's structures and on the perfect cell, with the atoms held. Those are the states that were stable in r²SCAN or might become so, and the hybrid hasn't tested any other charge. The valence-band top is the perfect cell's highest level, moved by r²SCAN's step from its k-point to the true top, and the gap of 5.3 eV is HSE06's by our DFT code.", "The study in r²SCAN has these doubts. No charge more negative than +1 was calculated. The defect may rearrange again to take more carriers, so which of those are stable isn't known. The hybrid ran only on its structures, so a level beside a charge of 0 isn't settled here either.", "As the Fermi level rises through the gap, the defect's charge seems to go from +3 to +1, then 0. (+3/+1) isn't settled: at a charge of +2, the search for a trapped electron found only one that has at most a quarter of its orbital on any one atom, and whose depth this method can't give. Whatever that state's energy, the charges +3 and +1 cross 4.00 eV above the valence-band top and 1.31 eV below the conduction-band bottom. The charge of +1 may not be stable at all, since the state at a charge of +2 may lie lower. (+1/0) is shallow: no supercell had that charge, and a hydrogen-like model with a calculated band mass of 0.45 free-electron masses binds it by roughly 0.093 eV. No negative state was found to be stable in the gap.", "Counting from the valence-band top, the study from r²SCAN's energies, in the same gap, has (+3/+1) unsettled at 4.08 eV; (+1/0) shallow, about 0.093 eV from the conduction-band bottom by a hydrogen-like model. Not all of that study's levels are settled.", "At a charge of +3, it has 4 N at 1.81 Å. At a charge of +1, it has 3 N at 1.84 Å.", "No run was made at a charge of 0, so a deeper state there isn't ruled out. No run was made at a negative charge, since the search stops where PBEsol shows no level of the defect's own for more electrons, so such a state isn't ruled out.", "HSE06 often makes so wide a gap too narrow, by a few tenths of an eV or, in the widest, by over 2 eV, so levels may lie further from one edge or both than is given, and one just inside the true gap may be missed.", "The remaining notes are on the crystal's structure and ground state.", "The crystal lies 13 meV per atom above another structure of this formula, a measured one (COD 9008860) in space group P6_3mc too but with its atoms arranged differently."]}, "run_times": {"this_property": ["Our DFT code, r²SCAN single point (8 atoms, 192 k-points): 7 s on 4 vCPUs (AMD EPYC).", "Our DFT code, HSE06 single point (8 atoms, 72 k-points): 8 s on 16 vCPUs (AMD EPYC).", "Our DFT code, r²SCAN single point with band energies (8 atoms, 300 k-points, bands at 4 k-points): 7 s on 4 vCPUs (AMD EPYC).", "Our DFT code, r²SCAN DFPT Γ-point phonons, permittivity and Born charges with their ground state (8 atoms, 192 k-points, further k-points of its own for the field's response): 11 s on 16 vCPUs (AMD EPYC).", "pydefect, finite-size charge corrections, 21 runs: 2 to 3 s each on 4 vCPUs (AMD EPYC), summing to 50 s.", "Its runs, timed or not, include those on the perfect crystal, and the semilocal search for the defect's structures."]}}